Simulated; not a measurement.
{"formula": "Cs3Ga4Al5", "space_group": "I-4m2", "property": "electric field gradients and quadrupole couplings", "method": {"name": "r²SCAN", "program": "dft", "known_error": "In our tests on 74 crystals, 83 quadrupole couplings of various elements lay typically 10% from the measured ones, and within 25% four times in five, though small ones can be far off."}, "notes": ["The gradients are for atoms at rest. Vzz is the tensor's principal value of largest size. A coupling is the size of eQVzz/h, for the isotope's tabulated quadrupole moment Q (Stone, IAEA, INDC(NDS)-0833, 2021). A site's number counts its element's sites in the structure's order."], "caution": "The crystal's structure or ground state is in some doubt; see the notes after the results.", "structure": {"cell": {"a": 6.469, "c": 15.398}, "sites": [["Cs", "2a", 0, 0, 0], ["Cs", "4f", 0, 0.5, 0.1259], ["Ga", "8i", 0.3097, 0, 0.3887], ["Al", "2b", 0, 0, 0.5], ["Al", "8i", 0.2137, 0, 0.2229]], "relaxed_in": "r²SCAN", "starting_structure": "a guess, made by putting other elements into another crystal's structure, and relaxing or resizing it with learned potentials"}, "values": {"sites": {"Cs1": {"Vzz_1e21_V_per_m2": -5.85, "asymmetry": 0.0, "isotope": "133Cs", "quadrupole_coupling_size_MHz": 0.485, "highest_NQR_line_MHz": 0.104}, "Cs2": {"Vzz_1e21_V_per_m2": -7.6, "asymmetry": 0.13, "isotope": "133Cs", "quadrupole_coupling_size_MHz": 0.63, "highest_NQR_line_MHz": 0.135}, "Ga": {"Vzz_1e21_V_per_m2": 9.72, "asymmetry": 0.45, "isotope": "69Ga", "quadrupole_coupling_size_MHz": 40.2, "highest_NQR_line_MHz": 20.8}, "Al1": {"Vzz_1e21_V_per_m2": -0.41, "asymmetry": 0.0, "Vzz_axis": "along c", "isotope": "27Al", "quadrupole_coupling_size_MHz": 1.44, "highest_NQR_line_MHz": 0.432}, "Al2": {"Vzz_1e21_V_per_m2": -1.53, "asymmetry": 0.62, "Vzz_axis": "at 37° to its shortest bond (to Ga)", "isotope": "27Al", "quadrupole_coupling_size_MHz": 5.41, "highest_NQR_line_MHz": 1.53}}}, "ground_state": {"method": "r²SCAN", "program": "dft", "energy_above_hull_meV_per_atom": 0, "magnetic_order": "none"}, "notes_on_the_results": {"notes": ["By Löwdin's projections, Al1's p orbital along the axis of Vzz holds 0.69 electrons, and the two across it 0.68 each on average; Al2's p orbital along the axis of Vzz holds 0.74 electrons, and the two across it 0.64 each on average. These counts move charge from anions to cations, so they compare only between sites with like neighbours, and to about 0.03 electron. In our tests an imbalance of under 0.2 electron followed the gradient poorly.", "The remaining notes are on the crystal's structure and ground state.", "In r²SCAN, a gap as narrow as this crystal's is often half the real one, or less."]}, "run_times": {"this_property": ["r²SCAN single point with electric field gradients (12 atoms, 147 k-points): 21 s on 4 vCPUs (Intel Xeon).", "r²SCAN single point (12 atoms, 147 k-points): 35 s on 4 vCPUs (Intel Xeon).", "Together these used 3.7 vCPU-minutes."]}}